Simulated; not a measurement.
{"defect": "C in place of Si (an antisite)", "place": "0.9 Å into the 4H-SiC from interface 1, 4H-SiC(11-20) under SiO₂", "stack": "SiO₂ on 4H-SiC(11-20)", "series": ["C on the Si site of 4H-SiC in a stack of SiO₂ on 4H-SiC(11-20), by its depth at interface 1, 4H-SiC(11-20) under SiO₂"], "model": "The clean cell has 247 atoms and is 10.7 × 10.1 Å in the plane. It repeats 15 Å of 4H-SiC and 11 Å of amorphous SiO₂, with no vacuum. In the plane the 4H-SiC has r²SCAN's lattice constant (a = 3.078 Å). The film is one small, fully bonded network of about 2.2 g/cm³, which stands in for the glass. Interface 1 has seven Si–O, four C–Si and three C–O bonds to the film. Interface 2 has seven Si–O, five C–Si and two C–O bonds to the film. The cell is one of 48 networks that were annealed by switching bonds under a model of springs, with four H atoms on chosen sorts of site. The learned potential PET-MAD relaxed the lowest, and r²SCAN chose among eight for a low energy, a clean gap, a small field in the channel and a usual density. The cell was aged until 47 anneals and pushes with PET-MAD proposed nothing that r²SCAN put 0.01 eV lower. r²SCAN then relaxed its atoms and its period. A real interface has many local structures, and this is only one.", "method": "Plane-wave PAW DFT in our DFT code, with waves that fade out about a cutoff of 510 eV and end at 561, the one k-point (¼, ¼, ¼) and 0.01 eV of Gaussian smearing. The meta-GGA r²SCAN and the screened hybrid HSE06 each relaxed all the atoms, at a fixed lattice. The learned potential PET-MAD, which knows no charge, relaxed 54 starts near this site and proposed 14 forms. Rough neutral single points, and then the relaxed states' orbitals, suggested which charges could be stable with the Fermi level between about -1.6 and 4.7 eV on HSE06's scale below. No charge past ±4 was tried, nor past ±2 in a cell that differs from the clean one only by an O atom or an added H. r²SCAN relaxed the likeliest forms, and some that were built by rule, with the charge +2, +1, 0, −1 or −2. In each charge that it held, it also relaxed any new form among the lowest two that another learned potential found from those forms and 32 or more distortions. That search had two rounds, whose starts and forms are counted together, repeats included. The second had more and other distortions, and handed up to twice as many forms to r²SCAN. HSE06 relaxed the lowest of them and further starts, with the charge +2, +1, 0, −1 or −2. Each charge's lowest state was then solved again, in every functional, with a free spin and a search for lower electronic states. A charge counts only if it stays at the defect. Its periodic images are removed by this study's own solution of Komsa and Pasquarello's model, with a Gaussian charge and a fitted dipole between layers of calculated permittivity, lined up at the far atoms. As a check, HSE06 relaxed each state again in a cell of twice the area, without that search. A layer's band edges are calculated apart, in the same functional on a k-mesh, and lined up by the potential at its inner atoms. They are the bulk material's, and lack a thin layer's confinement, though a monolayer's are those of the lone sheet. A crystal's have r²SCAN's shift from spin–orbit coupling, which nothing else has, and a glass's lie in the tails of its bands. No energy has vibrations or temperature.", "known_errors": "Against 10 measured levels of dangling bonds at Si and SiC under SiO₂, HSE06 was 0.58 eV off on average (28% of the gap). That failed our check, as it did no better between like cases than predicting no change. On Si its +1/0 levels were on average 0.31 eV too low (28%), and its 0/−1 levels 0.13 eV too high (12%). On SiC those of a C adatom over a second-layer C, which may not be the measured centre, were 2.01 eV too high (62%). On the hollow site, which was tried afterwards, its +1/0 level was 0.43 eV too low (13%), and its 0/−1 level 0.92 eV too high (28%). Against 46 measured levels of main-group defects in bulk crystals, placed in the middle of such stacks' channels, HSE06 gave a value for 43, and was 0.13 eV off on average (7% of the gap). That missed our marks, but beat predicting no change between like cases. Against 24 measured levels of transition metals placed likewise, HSE06 was 0.18 eV off on average (13% of the gap). That passed our check. Against 9 measured levels in insulators, which are less surely assigned, HSE06 gave a value for 7, and was 0.54 eV off on average (8% of the insulator's calculated gap), mostly too low. That missed our marks, but beat predicting no change between like cases. Against 36 measured valence offsets at insulators, HSE06 was 0.73 eV off on average (36% of their size), mostly too low. That missed our marks, but beat predicting no change between like cases. HSE06's isotropic hyperfine couplings were a median of 22% from 9 measured ones. That missed our marks, but beat predicting no change between like cases. A 4×4 k-mesh moved r²SCAN's formation energies of seven defects by up to 0.03 eV (about 1%) in a stack on Si that is 12 Å wide, and a Si vacancy's by 0.18 eV (about 5%) in one of 11 Å. The search for forms had one round unless the method says two, and it can miss a lower one, above all in a glass. After one round, a harder search put some charge over 0.1 eV lower in r²SCAN in 18 of 70 random defects, by 0.55 eV on average (19% of those formation energies) and up to 1.3. After two, a third round did so in 8 of 50 others, by 0.47 eV on average (23% of those formation energies) and up to 1.0. A state with fewer than two unpaired electrons had our DFT code's light search for lower electronic states, and its standard one lowered none of 180 such states. In 139 defects, VASP's r²SCAN levels on the same structures differed by 0.02 eV on average (0.8% of the first layer's HSE06 gap).", "notes": ["At a level outside the gap of 4H-SiC, one of the two charges would in time give its carrier to those bands. It stays at the defect here, since this thin cell's gap is wider or its own atoms hold it."], "conventions": "Edges, levels and orbitals count from each functional's own valence edge of 4H-SiC, where that layer comes nearest to the defect. A formation energy has the Fermi level there, and exchanges atoms with graphite and Si. A solid element has its r²SCAN structure, a dense k-mesh, and no spin unless it's Cr, Mn, Fe, Co or Ni. Atoms keep their numbers in the clean stack. The near atoms' places count from the defect's centre, with z across the layers. Each is at its periodic image nearest that, so a bond may cross the cell's edge. An IAO charge is an atom's charge in our DFT code's intrinsic atomic orbitals. A distortion includes any shift of whole layers against each other, which so small a cell can exaggerate.", "the_site_in_the_clean_stack_in_HSE06": {"atoms": [{"atom": "Si151", "bonds_angstrom": ["O 1.633", "C 1.860", "C 1.880", "C 1.882"], "bond_angles_degrees": [99.8, 107.3, 109.4, 112.2, 112.7, 115.5], "iao_charge": 1.29}]}, "band_edges_eV": {"HSE06": {"4H-SiC": {"valence": 0.0, "conduction": 3.13}, "amorphous SiO₂": {"valence": -2.4, "conduction": 5.07}}, "HISS": {"4H-SiC": {"valence": 0.0, "conduction": 3.67}, "amorphous SiO₂": {"valence": -2.73, "conduction": 5.81}}, "TASK": {"4H-SiC": {"valence": 0.0, "conduction": 2.96}, "amorphous SiO₂": {"valence": -2.23, "conduction": 6.27}}, "r²SCAN": {"4H-SiC": {"valence": 0.0, "conduction": 2.6}, "amorphous SiO₂": {"valence": -2.0, "conduction": 4.36}}, "G₀W₀ from HSE06, in the bulk crystal, on HSE06's scale, with no like correction to the defect's levels": {"known_error": "G₀W₀'s edges aren't shown to be better than the hybrids'. It has no vertex terms or vibrations, its gap of Si is 1.41 eV, or 26% over the 1.12 measured at room temperature, and a start from r²SCAN made seven crystals' gaps 6 to 15% narrower.", "4H-SiC": {"valence": -0.68, "conduction": 3.01}}}, "lowest held charges as the Fermi level rises through the gap of 4H-SiC": {"HSE06": ["0", "−1"], "HISS": ["+1", "0", "−1"], "TASK": ["0", "−1"], "r²SCAN": ["0", "−1"]}, "charge_transition_levels": [{"charges": "+2/+1", "eV": {"HSE06": -0.4, "HISS": -0.29, "TASK": -0.98}, "against 4H-SiC": {"under the valence edge": ["HSE06", "HISS", "TASK"]}, "in_HSE06": {"both_charges_can_be_the_lowest": true, "mass_weighted_distortion_angstrom_root_u": 4.7, "note": "The two charges differ in their bonds, so the distortion and any relaxation energy include that rebonding, which may have a barrier.", "from the edges of 4H-SiC, eV": {"over_valence": -0.4, "under_conduction": 3.54}, "from the edges of amorphous SiO₂, eV": {"over_valence": 2.0, "under_conduction": 5.47}, "at the fixed atoms of charge +2": {"vertical_level_eV": 1.9, "relaxation_energy_eV": 2.3}, "eV in a cell of twice the area": -0.36}}, {"charges": "+1/0", "eV": {"HSE06": -0.27, "HISS": 0.07, "TASK": -0.43, "r²SCAN": -0.5}, "against 4H-SiC": {"under the valence edge": ["HSE06", "TASK", "r²SCAN"], "in the gap": ["HISS"]}, "in_HSE06": {"both_charges_can_be_the_lowest": true, "mass_weighted_distortion_angstrom_root_u": 3.9, "note": "The two charges differ in their bonds, so the distortion and any relaxation energy include that rebonding, which may have a barrier.", "from the edges of 4H-SiC, eV": {"over_valence": -0.27, "under_conduction": 3.41}, "from the edges of amorphous SiO₂, eV": {"over_valence": 2.13, "under_conduction": 5.34}, "at the fixed atoms of charge +1": {"vertical_level_eV": 1.51, "relaxation_energy_eV": 1.78}, "eV in a cell of twice the area": -0.28}}, {"charges": "0/−1", "eV": {"HSE06": 3.1, "HISS": 3.49, "TASK": 2.62, "r²SCAN": 2.48}, "against 4H-SiC": {"in the gap": ["HSE06", "HISS", "TASK", "r²SCAN"]}, "in_HSE06": {"both_charges_can_be_the_lowest": true, "mass_weighted_distortion_angstrom_root_u": 7.2, "note": "The two charges differ in their bonds, so the distortion and any relaxation energy include that rebonding, which may have a barrier.", "from the edges of 4H-SiC, eV": {"over_valence": 3.1, "under_conduction": 0.03}, "from the edges of amorphous SiO₂, eV": {"over_valence": 5.51, "under_conduction": 1.96}, "at the fixed atoms of charge −1": {"vertical_level_eV": 1.78, "relaxation_energy_eV": 1.32}, "eV in a cell of twice the area": 3.08}}, {"charges": "−1/−2", "eV": {"HSE06": 3.42, "HISS": 3.92, "TASK": 3.14, "r²SCAN": 3.04}, "against 4H-SiC": {"over the conduction edge": ["HSE06", "HISS", "TASK", "r²SCAN"]}, "in_HSE06": {"both_charges_can_be_the_lowest": true, "mass_weighted_distortion_angstrom_root_u": 1.7, "note": "The two charges differ in their bonds, so the distortion and any relaxation energy include that rebonding, which may have a barrier.", "from the edges of 4H-SiC, eV": {"over_valence": 3.42, "under_conduction": -0.28}, "from the edges of amorphous SiO₂, eV": {"over_valence": 5.82, "under_conduction": 1.65}, "at the fixed atoms of charge −2": {"vertical_level_eV": 2.42, "relaxation_energy_eV": 1.0}, "eV in a cell of twice the area": 3.49}}], "U = E(q+1) + E(q−1) − 2E(q), in eV, by q": {"+1": {"HSE06": 0.13, "HISS": 0.36, "TASK": 0.56}, "0": {"HSE06": 3.38, "HISS": 3.42, "TASK": 3.05, "r²SCAN": 2.98}, "−1": {"HSE06": 0.31, "HISS": 0.44, "TASK": 0.51, "r²SCAN": 0.56}}, "charge_states": [{"charge": "+2", "formation_energy_eV": {"HSE06": 4.86, "HISS": 4.76}, "in_HSE06": {"net_spin_moment_mu_B": 0, "atoms": [{"atom": "C248", "bonds_angstrom": {"O215": 1.297, "C152": 1.479, "C138": 1.487}, "bond_angles_degrees": [111.4, 118.6, 128.8], "iao_charge": 0.4}], "new_bonds_angstrom": {"C130–C158": 1.81, "C138–C248": 1.49, "C152–C248": 1.48, "O215–C248": 1.3}, "largest_move_of_a_host_atom_angstrom": {"within 5 Å": 1.03, "beyond": 0.41}, "localised_orbitals": [{"eV": 1.64, "spin": "both", "filling": 0.0, "share_on_the_near_atoms": 0.82, "largest_shares": {"C248": 0.37, "O215": 0.1, "Si131": 0.07, "C138": 0.07}}], "included_correction_for_periodic_images_eV": 0.34, "near_atoms_angstrom": {"C248": [-0.5, 0.22, -0.03], "O215": [-0.81, -0.25, 1.14], "C138": [-0.81, -0.59, -1.23], "C152": [-0.1, 1.64, 0.05], "Si159": [1.72, 2.25, 0.1], "C158": [2.75, -0.9, -0.12], "Si119": [-0.02, -0.04, -2.92], "Si181": [-2.23, -1.06, 1.59], "Si141": [-0.91, 2.44, -1.49], "Si137": [-0.89, -2.59, -1.26], "Si131": [-2.71, -0.12, -1.36], "Si139": [2.63, 0.02, -1.6], "Si168": [-0.98, 2.44, 1.62], "O230": [2.43, 1.47, 1.37], "Si157": [1.92, -2.63, -0.03], "Si185": [3.03, -0.04, 1.53], "O213": [-2.52, 1.92, 1.35]}}, "change of HSE06's formation energy in a cell of twice the area, eV": -0.05}, {"charge": "+1", "formation_energy_eV": {"HSE06": 4.46, "HISS": 4.47, "r²SCAN": 4.79}, "in_HSE06": {"net_spin_moment_mu_B": 1, "atoms": [{"atom": "C248", "bonds_angstrom": {"O215": 1.302, "C152": 1.486, "C138": 1.492}, "bond_angles_degrees": [110.8, 118.5, 128.7], "iao_charge": 0.41}, {"atom": "C158", "bonds_angstrom": {"Si139": 1.817, "Si157": 1.833, "Si185": 1.841}, "bond_angles_degrees": [110.8, 117.9, 119.1], "iao_charge": -0.92, "iao_charge_in_the_clean_stack": -1.15}], "new_bonds_angstrom": {"C138–C248": 1.49, "C152–C248": 1.49, "O215–C248": 1.3}, "largest_move_of_a_host_atom_angstrom": {"within 5 Å": 0.33, "beyond": 0.16}, "hirshfeld_spins": {"C158": 0.55}, "hyperfine_couplings_MHz": [{"atom": "C158", "isotope": "C-13", "isotropic": 75.3, "principal_values": [13.7, 14.0, 198.3]}, {"atom": "Si157", "isotope": "Si-29", "isotropic": 34.6, "principal_values": [32.7, 33.9, 37.1]}, {"atom": "C130", "isotope": "C-13", "isotropic": 22.8, "principal_values": [16.5, 16.8, 35.1]}, {"atom": "Si139", "isotope": "Si-29", "isotropic": 33.1, "principal_values": [31.8, 32.6, 34.8]}], "localised_orbitals": [{"eV": 1.31, "spin": "down", "filling": 0.0, "share_on_the_near_atoms": 0.69, "largest_shares": {"C158": 0.4, "C248": 0.1}}, {"eV": 2.32, "spin": "up", "filling": 0.0, "share_on_the_near_atoms": 0.82, "largest_shares": {"C248": 0.38, "O215": 0.1}}, {"eV": 2.54, "spin": "down", "filling": 0.0, "share_on_the_near_atoms": 0.72, "largest_shares": {"C248": 0.29, "C158": 0.14, "O215": 0.07}}], "included_correction_for_periodic_images_eV": 0.11, "near_atoms_angstrom": {"C248": [-0.49, 0.22, -0.02], "O215": [-0.86, -0.23, 1.15], "C138": [-0.82, -0.6, -1.23], "C152": [-0.11, 1.65, 0.05], "C158": [2.05, -0.84, 0.06], "Si159": [1.71, 2.26, 0.11], "Si119": [0.01, -0.06, -2.9], "Si181": [-2.29, -1.03, 1.56], "Si141": [-0.92, 2.43, -1.49], "Si137": [-0.92, -2.59, -1.27], "Si131": [-2.72, -0.12, -1.38], "Si139": [2.72, -0.1, -1.46], "Si168": [-1.0, 2.45, 1.61], "Si157": [1.72, -2.64, 0.07], "O230": [2.36, 1.52, 1.45], "Si185": [2.79, -0.06, 1.55], "O213": [-2.54, 1.92, 1.35]}}, "change of HSE06's formation energy in a cell of twice the area, eV": -0.01, "higher_forms_without_the_electronic_search": {"r²SCAN": [{"eV_higher": 0.14, "net_spin_moment_mu_B": 1, "new_bonds_angstrom": {"C138–C248": 1.5, "C158–C248": 1.51, "O215–C248": 1.32}}, {"eV_higher": 0.37, "net_spin_moment_mu_B": 1, "new_bonds_angstrom": {"C152–C248": 1.5, "C158–C248": 1.52, "O215–C248": 1.31}}]}}, {"charge": "0", "formation_energy_eV": {"HSE06": 4.19, "HISS": 4.54, "r²SCAN": 4.29}, "in_HSE06": {"net_spin_moment_mu_B": 0, "atoms": [{"atom": "C248", "bonds_angstrom": {"O215": 1.418, "C138": 1.625, "C152": 1.628, "C158": 1.663}, "bond_angles_degrees": [101.4, 108.9, 109.3, 109.8, 111.9, 115.2], "iao_charge": 0.28}], "new_bonds_angstrom": {"C138–C248": 1.63, "C152–C248": 1.63, "C158–C248": 1.66, "O215–C248": 1.42}, "largest_move_of_a_host_atom_angstrom": {"within 5 Å": 0.32, "beyond": 0.2}, "included_correction_for_periodic_images_eV": 0.0, "near_atoms_angstrom": {"C248": [0.0, 0.0, 0.0], "O215": [-0.68, -0.32, 1.2], "C138": [-0.8, -0.66, -1.25], "C152": [-0.01, 1.63, 0.05], "C158": [1.54, -0.62, 0.05], "Si181": [-2.15, -0.99, 1.51], "Si119": [0.0, -0.09, -2.9], "Si159": [1.72, 2.34, 0.11], "Si141": [-0.89, 2.38, -1.44], "Si131": [-2.65, -0.14, -1.35], "Si168": [-0.95, 2.36, 1.55], "Si139": [2.63, -0.08, -1.41], "Si185": [2.61, 0.02, 1.5], "Si157": [1.63, -2.54, 0.06], "Si137": [-0.92, -2.6, -1.31], "O230": [2.38, 1.63, 1.47], "O213": [-2.51, 1.88, 1.34]}}, "change of HSE06's formation energy in a cell of twice the area, eV": -0.02, "higher_forms_without_the_electronic_search": {"r²SCAN": [{"eV_higher": 0.65, "net_spin_moment_mu_B": 0, "new_bonds_angstrom": {"C138–C248": 1.52, "C152–C248": 1.52, "C158–C248": 1.51, "Si168–O215": 1.77}}]}}, {"charge": "−1", "formation_energy_eV": {"HSE06": 7.29, "HISS": 8.02, "r²SCAN": 6.78}, "in_HSE06": {"net_spin_moment_mu_B": 1, "atoms": [{"atom": "C248", "bonds_angstrom": {"C152": 1.541, "C138": 1.553, "C158": 1.554}, "bond_angles_degrees": [119.5, 119.7, 120.1], "iao_charge": 0.0}], "new_bonds_angstrom": {"C138–C248": 1.55, "C152–C248": 1.54, "C158–C248": 1.55, "Si168–O215": 1.75}, "largest_move_of_a_host_atom_angstrom": {"within 5 Å": 0.67, "beyond": 0.22}, "hirshfeld_spins": {"C248": 0.47}, "hyperfine_couplings_MHz": [{"atom": "C248", "isotope": "C-13", "isotropic": 108.9, "principal_values": [43.9, 44.0, 239.0]}, {"atom": "Si168", "isotope": "Si-29", "isotropic": -114.7, "principal_values": [-125.4, -109.6, -109.2]}, {"atom": "Si139", "isotope": "Si-29", "isotropic": -86.7, "principal_values": [-96.1, -82.7, -81.2]}, {"atom": "Si119", "isotope": "Si-29", "isotropic": -57.6, "principal_values": [-65.2, -54.9, -52.6]}], "localised_orbitals": [{"eV": 2.0, "spin": "up", "filling": 1.0, "share_on_the_near_atoms": 0.81, "largest_shares": {"C248": 0.38, "C138": 0.07, "C158": 0.07}}], "included_correction_for_periodic_images_eV": 0.08, "near_atoms_angstrom": {"C248": [0.26, 0.06, -0.38], "C152": [0.03, 1.54, -0.02], "C138": [-0.76, -0.67, -1.28], "C158": [1.61, -0.63, -0.02], "O215": [-1.1, 0.18, 1.86], "Si168": [-1.02, 1.91, 1.6], "Si159": [1.7, 2.35, 0.1], "Si119": [0.02, -0.08, -2.91], "Si141": [-0.87, 2.4, -1.43], "Si131": [-2.61, -0.12, -1.32], "Si181": [-2.28, -0.87, 1.66], "Si185": [2.62, 0.03, 1.46], "Si157": [1.66, -2.53, 0.03], "Si137": [-0.9, -2.6, -1.32], "Si139": [2.69, -0.06, -1.46], "O230": [2.38, 1.64, 1.45], "O213": [-2.68, 1.92, 1.35]}}, "change of HSE06's formation energy in a cell of twice the area, eV": -0.04, "higher_forms_without_the_electronic_search": {"r²SCAN": [{"eV_higher": 1.11, "net_spin_moment_mu_B": 1, "new_bonds_angstrom": {"C138–C248": 1.54, "C152–C248": 1.52, "O215–C248": 1.38}}, {"eV_higher": 1.28, "net_spin_moment_mu_B": 1, "new_bonds_angstrom": {"C152–C248": 1.52, "C158–C248": 1.56, "O215–C248": 1.39}}, {"eV_higher": 1.61, "net_spin_moment_mu_B": 1, "new_bonds_angstrom": {"C138–C248": 1.53, "C158–C248": 1.54, "O215–C248": 1.39}}]}}, {"charge": "−2", "formation_energy_eV": {"HSE06": 10.71, "HISS": 11.95, "r²SCAN": 9.81}, "in_HSE06": {"net_spin_moment_mu_B": 0, "atoms": [{"atom": "C248", "bonds_angstrom": {"C152": 1.567, "C138": 1.602, "C158": 1.602, "Si119": 2.133}, "bond_angles_degrees": [57.7, 114.0, 115.2, 117.7, 118.8, 118.9], "iao_charge": -0.26}], "new_bonds_angstrom": {"Si119–C248": 2.13, "C138–C248": 1.6, "C152–C248": 1.57, "C158–C248": 1.6, "Si168–O215": 1.74}, "largest_move_of_a_host_atom_angstrom": {"within 5 Å": 0.66, "beyond": 0.29}, "localised_orbitals": [{"eV": 2.58, "spin": "both", "filling": 1.0, "share_on_the_near_atoms": 0.77, "largest_shares": {"C248": 0.33, "C138": 0.08, "Si119": 0.08, "C158": 0.05}}], "included_correction_for_periodic_images_eV": 0.33, "near_atoms_angstrom": {"C248": [0.35, 0.12, -0.62], "C152": [0.03, 1.55, -0.05], "C138": [-0.84, -0.73, -1.27], "C158": [1.63, -0.65, -0.03], "O215": [-1.08, 0.15, 1.82], "Si168": [-1.0, 1.87, 1.57], "Si119": [0.09, -0.04, -2.73], "Si159": [1.69, 2.35, 0.09], "Si181": [-2.27, -0.88, 1.63], "Si131": [-2.62, -0.14, -1.32], "Si141": [-0.87, 2.42, -1.44], "Si185": [2.6, 0.02, 1.43], "Si157": [1.66, -2.52, 0.02], "Si139": [2.66, -0.07, -1.46], "Si137": [-0.93, -2.61, -1.31], "O230": [2.37, 1.64, 1.45], "O213": [-2.67, 1.9, 1.35]}}, "change of HSE06's formation energy in a cell of twice the area, eV": 0.03}], "to_add_to_HSE06's_formation_energies_eV": {"with Si from 4H-SiC that is in equilibrium with the element C": -0.55, "with C from 4H-SiC that is in equilibrium with the element Si": 0.55}, "charges_tried_and_not_held": {"r²SCAN": {"+2": "a hole lay in the stack's own filled states, wholly or in part"}}, "agreement_of_the_functionals": {"formation_energies_of_one_sign": "5 of 5"}, "run_times": ["r²SCAN relaxation in our DFT code, 16 runs (247 atoms): 31 to 340 s each on 16 vCPUs (AMD EPYC, Intel Xeon, Intel Xeon 6975P-C).", "search of the defect's forms with the learned potential PET-MAD, 2 runs (247 atoms): 431 to 453 s each on 16 vCPUs (AMD EPYC).", "r²SCAN single point with a search for lower states in our DFT code, 8 runs (247 atoms): 78 to 909 s each on 16 vCPUs (AMD EPYC, Intel Xeon, Intel Xeon 6975P-C).", "r²SCAN rough single points on the proposed forms in our DFT code, 3 runs (247 atoms): 46 to 90 s each on 16 vCPUs (AMD EPYC, Intel Xeon).", "relaxations with a learned potential, and not DFT, 10 runs (247 atoms): 7 to 16 s each on one shared H100.", "r²SCAN relaxation in our DFT code, 9 runs (247 atoms): 10 to 17 s each on one H100.", "HSE06 relaxation in our DFT code, 6 runs (247 atoms): 183 to 988 s each on 16 vCPUs (AMD EPYC, AMD EPYC 9755, Intel Xeon, Intel Xeon 6975P-C).", "HSE06 single point with a search for lower states in our DFT code (247 atoms): 29 s on one H200.", "HSE06 single point with a search for lower states in our DFT code, 5 runs (247 atoms): 563 to 1,118 s each on 16 vCPUs (AMD EPYC, Intel Xeon).", "HISS single point with a search for lower states in our DFT code, 5 runs (247 atoms): 1,173 to 1,632 s each on 16 vCPUs (AMD EPYC 9755, Intel Xeon 6975P-C, Intel Xeon Platinum 8488C).", "HISS single point with a search for lower states in our DFT code (247 atoms): 47 s on one H200.", "TASK single point with a search for lower states in our DFT code, 6 runs (247 atoms): 69 to 323 s each on 16 vCPUs (AMD EPYC, AMD EPYC 9755, Intel Xeon, Intel Xeon 6975P-C).", "HSE06 single point with a search for lower states in our DFT code, 4 runs (247 atoms): 26 to 29 s each on one H100.", "HSE06 relaxation in our DFT code (494 atoms): 749 s on 32 vCPUs (AMD EPYC).", "HSE06 relaxation in our DFT code, 5 runs (494 atoms): 27 to 55 s each on one H100."]}